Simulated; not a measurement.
{"material": "amorphous Sb₃₉Se₄₀Te₂₁", "nominal_atomic_percent": {"Sb": 39.0, "Se": 40.0, "Te": 21.0}, "how_its_cells_were_made": "A learned potential (a NEP) cooled 6 melts of about 100 atoms (starting temperature 1200 K) at 0.7 to 2.1 K/ps, under 0.3 GPa, and another, PET-MAD, annealed them. VASP, in r²SCAN+rVV10 without spin, then relaxed each glass's atoms and volume at 0 K. The melts were cooled under a load, which was chosen to bring six trial glasses near their measured densities. So fast a quench leaves more disorder than a real glass has, and the composition may really crystallise or unmix.", "remarks": ["Some of these results are doubtful; see the notes after them."], "cell": "Number 5 of 5. One cell's values scatter about the glass's.", "atoms_in_the_cell": {"Sb": 38, "Se": 39, "Te": 21}, "structure": {"method": "A learned potential's quench, last relaxed in r²SCAN+rVV10 by our DFT code.", "cubic_cell_side_angstrom": 14.631, "positions_angstrom": {"Sb": [[12.38, 2.3, 10.74], [4.07, 5.3, 0.68], [5.66, 1.75, 1.77], [0.68, 4.6, 8.35], [6.3, 3.18, 12.38], [5.22, 10.48, 7.86], [9.51, 4.5, 13.89], [10.4, 14.33, 8.21], [2.44, 12.67, 5.71], [5.98, 9.03, 12.86], [9.5, 8.28, 0.19], [3.38, 13.6, 14.21], [10.97, 11.49, 12.12], [9.4, 7.68, 10.25], [6.11, 1.37, 7.22], [9.16, 14.07, 14.24], [3.0, 7.72, 10.5], [1.1, 4.42, 12.19], [4.13, 4.24, 4.69], [7.36, 4.94, 8.06], [1.65, 7.54, 6.0], [9.36, 2.91, 5.47], [10.26, 6.72, 6.16], [10.26, 10.49, 7.39], [3.31, 1.54, 10.97], [7.21, 9.31, 4.33], [0.19, 11.91, 12.39], [13.72, 8.41, 11.39], [1.14, 2.6, 1.96], [0.19, 0.04, 9.05], [12.48, 9.04, 3.72], [12.47, 5.0, 3.21], [11.41, 1.12, 2.45], [12.84, 12.61, 5.31], [4.4, 10.8, 2.21], [8.39, 13.19, 5.03], [0.9, 13.1, 2.56], [7.01, 12.5, 11.41]], "Se": [[3.21, 12.13, 8.14], [0.4, 10.32, 10.25], [13.87, 2.75, 3.79], [6.73, 13.01, 13.95], [2.74, 4.9, 9.97], [1.69, 4.89, 5.82], [9.8, 10.98, 4.76], [10.64, 0.07, 5.51], [8.25, 2.41, 8.29], [2.13, 5.04, 2.42], [12.12, 12.43, 8.27], [9.39, 13.51, 11.08], [4.91, 3.69, 7.38], [12.96, 1.74, 8.24], [10.48, 11.9, 0.01], [8.68, 4.02, 11.49], [0.18, 7.18, 8.17], [11.48, 9.09, 9.74], [12.07, 4.82, 5.78], [14.26, 7.23, 3.59], [0.03, 1.41, 11.5], [9.02, 14.51, 2.15], [0.83, 14.0, 0.15], [7.77, 6.35, 14.63], [7.14, 10.5, 2.05], [4.15, 13.34, 2.23], [8.1, 10.07, 11.71], [7.86, 5.18, 5.5], [12.19, 8.83, 6.37], [7.61, 2.25, 14.39], [5.71, 11.25, 5.35], [7.16, 1.59, 4.81], [2.64, 13.75, 11.42], [12.74, 13.38, 11.8], [12.93, 12.97, 2.63], [4.8, 7.64, 1.46], [5.93, 4.3, 2.26], [5.92, 1.15, 10.75], [8.16, 12.94, 7.64]], "Te": [[2.44, 1.54, 8.21], [5.48, 6.67, 11.41], [2.72, 10.53, 14.36], [1.49, 7.13, 13.05], [4.14, 10.46, 11.31], [11.3, 6.81, 13.21], [0.27, 14.57, 5.94], [10.36, 5.38, 8.73], [3.4, 1.61, 4.07], [3.71, 1.99, 14.34], [13.32, 5.0, 10.78], [10.18, 7.4, 2.94], [4.7, 7.62, 4.09], [12.32, 1.62, 14.35], [9.81, 3.51, 2.68], [13.79, 3.95, 0.13], [7.99, 8.42, 7.82], [0.45, 10.67, 5.61], [13.19, 9.9, 13.72], [4.29, 7.75, 7.42], [1.24, 10.3, 2.13]]}}, "density": {"method": "The volume that VASP's r²SCAN+rVV10 gave after the learned potential's quench.", "known_error": "It was about 4% under the measured density in 32 chalcogenide glasses and films.", "g_per_cm3": 5.51}, "thermal_conductivity": {"method": "Calculated by the harmonic theory of Allen and Feldman, in r²SCAN+rVV10 without spin, by our plane-wave PAW DFT code. That relaxed the cell's atoms again at its volume, to 0.003 eV/Å, and found its force constants by perturbation theory, at 300 eV and Γ. They were interpolated to 4×4×4 wavevectors, with the long-ranged forces of the Born charges. A mode's diffusivity sums its couplings to the others by the heat flux, and we gave that sum's delta function a Gaussian's standard deviation of 0.31 meV, which is four spacings of the lower half of the modes. The modes have Bose–Einstein statistics, and the structure is frozen at every temperature. Anharmonicity, the long free paths of sound waves, any electrons' heat and a film's interfaces are left out.", "known_error": "It usually reads low, and it failed its check on changes. For about 35 chalcogenide glasses and films at room temperature, it gave a median of about 0.75 of the measured value, and 0.6 to 1.15 for eight in ten. Most bulk selenides read about 0.7, as did Ge₂Sb₂Te₅, the best-measured film, while one laboratory's films and two Te-rich glasses mostly read high. It followed the changes among bulk Ge–Ga–Se glasses, but among like tellurides it did worse than assuming none. Other temperatures are unchecked, and many such glasses soften or crystallise below 600 K.", "cautions": ["Some of these results are doubtful; see the notes after them."], "at_300_k_w_per_m_k": 0.191, "along_x_y_and_z_at_300_k_w_per_m_k": [0.187, 0.19, 0.196], "by_temperature_w_per_m_k": {"100 K": 0.175, "150 K": 0.185, "200 K": 0.188, "250 K": 0.19, "300 K": 0.191, "400 K": 0.192, "500 K": 0.193, "600 K": 0.193}, "notes_on_the_results": {"cautions": ["In this cell, some interpolated modes away from Γ are imaginary, and are left out.", "In this cell, halving or doubling the Gaussian changes the value at 300 K by 10%.", "In this cell, halving or doubling the Gaussian changes the value at 100 K by 12%."]}}, "notes_on_the_results": {"remarks": ["2 of the 6 melts showed Bragg peaks at first, and ended amorphous only when cooled again, faster.", "1 of the 6 melts ended with crystallites or stacked layers, and is left out."]}, "run_times": ["r²SCAN+rVV10 relaxation, perturbation theory with a field and Allen–Feldman sums in our DFT code (98 atoms): 1,353 s on 16 vCPUs (AMD EPYC)."]}